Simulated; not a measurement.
{"formula": "Cs3RbK4Br8", "space_group": "R-3m", "property": "orbital make-up of the electronic states", "method": {"name": "r²SCAN+rVV10, with Löwdin's projections of the states", "program": "our DFT code", "known_error": "In our tests on 61 crystals, our DFT code and VASP agreed within 0.05 eV on a centre and 1 point on a share nine times in ten, but another choice of orbitals often changes a share by 10 to 60% of itself, and typically moves a centre by 0.1 eV, or by 0.3 for an early metal's d and 0.7 for a metal's p."}, "notes": ["Our DFT code projects the states on free atoms' orbitals, made orthogonal by Löwdin's method, and our own script averages over energy, so counts and shares are approximate.", "A shell's centre is the mean energy of the middle 80% of its filled states, over all its element's atoms, and its marks are the means around their 10% and 90% points. Its count includes its share of the bonds, so a formally empty shell has one too.", "Energies are from the valence-band top, and states are counted down to −17 eV. A shell may have gaps between its marks, so its centre is a mean and needn't be a level. Weight in a distant band can pull a mark far out, and the centre too.", "The shares of the highest filled and the lowest empty state are means over any states that are degenerate with them. Those within 0.3 eV can differ, since a flatter band nearby can outweigh that state.", "The empty d shell of Cs isn't projected on, so the other atoms' shares take in part of that weight.", "These states are calculated without spin–orbit coupling, which would split Br 4p, Cs 5p and Rb 4p.", "The remaining notes are on the crystal's structure and ground state.", "The gap of a halide in r²SCAN+rVV10 is typically 25 to 35% too narrow, by our tests."], "caution": "Some of these results are doubtful; see the notes after them.", "structure": {"cell": {"a": 9.607, "c": 23.957}, "sites": [["Cs", "9d", 0.5, 0, 0.5], ["Rb", "3b", 0, 0, 0.5], ["K", "3a", 0, 0, 0], ["K", "9e", 0.5, 0, 0], ["Br", "6c", 0, 0, 0.2597], ["Br", "18h", 0.1631, 0.8369, 0.591]], "relaxed_in": "r²SCAN+rVV10", "starting_structure": "a calculated one from the Alexandria database"}, "values": {"filled_shells": {"Cs 5p": {"electrons_per_atom": 6.0, "centre_eV": -6.3, "lower_mark_eV": -6.4, "upper_mark_eV": -6.2}, "Rb 4p": {"electrons_per_atom": 6.0, "centre_eV": -8.99, "lower_mark_eV": -9.0, "upper_mark_eV": -8.9}, "K 3p": {"electrons_per_atom": 6.0, "centre_eV": -11.44, "lower_mark_eV": -11.7, "upper_mark_eV": -11.3}, "Br 4p": {"electrons_per_atom": 5.8, "centre_eV": -0.42, "lower_mark_eV": -0.8, "upper_mark_eV": -0.1}}, "shares_within_0.3_eV_of_the_valence_band_top_percent": {"Br 4p": 97, "the rest": 3}, "shares_within_0.3_eV_of_the_conduction_band_bottom_percent": {"Br 4p": 2, "the rest": 98}, "shares_of_the_highest_filled_state_percent": {"Br 4p": 98, "the rest": 2}, "shares_of_the_lowest_empty_state_percent": {"the rest": 100}}, "ground_state": {"method": "r²SCAN+rVV10", "program": "our DFT code", "energy_above_hull_meV_per_atom": 27, "magnetic_order": "none"}, "notes_on_the_results": {"notes": ["The highest energy at which Cs 5p holds most of the states is −6.20 eV, and the next band begins 5.05 eV above that. The highest energy at which Rb 4p holds most of the states is −8.90 eV, and the next band begins 2.35 eV above that. The highest energy at which K 3p holds most of the states is −11.25 eV, and the next band begins 2.20 eV above that.", "The rest of the states lies in shells that aren't named, such as most elements' outer s, or in no orbital, as between the atoms. At the conduction-band bottom it is so large that the named shells are a poor description. Most metals' empty p shells aren't projected on, so their neighbours' counts and shares take in part of that weight."]}, "run_times": {"this_property": ["Our DFT code, r²SCAN+rVV10 single point with density of states (16 atoms, 4×4×4 k-mesh, 7×7×7 k-mesh for the density of states): 21 s on 16 vCPUs (AMD EPYC)."]}}